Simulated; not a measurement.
{"formula": "BiNiRhO6", "space_group": "P4_2nm", "property": "dielectric response", "method": {"name": "r²SCAN+U (U = 2.4 eV on Ni) finite displacements for the vibrations and the Born charges, by forces and Berry phases, and PBEsol+U (U = 6.2 eV on Ni and 3.5 eV on Rh) perturbation theory for the electronic permittivity, at 0 K, in its magnetic order", "program": "dft", "known_error": "In our tests on magnetic insulators, nearly all with a U, PBEsol's electronic permittivity on its own structures was typically 17% above the measured one (17 crystals, whose mean errors ran from 5 to 40%), and in CrN, where it stood in as it does here, both permittivities were about 35% above those of one measured film, but no tested crystal had a moment on a 4d or 5d metal."}, "notes": ["r²SCAN can greatly overstate the polar distortion of a salt of Pb or Bi, and the frequencies and the static permittivity may then be well off.", "The indices and the reflectance, at normal incidence, hold well below the gap and above the vibrations, and the polarisability is by Clausius and Mossotti's relation. A single permittivity is a mean over directions, and the single index and the reflectance follow from the mean electronic permittivity. The principal indices are listed lowest first, and the birefringence is their spread.", "Tensors have x along a and y in the plane of a and b, and a Born tensor is that of the atom at its site's listed position, with a row for each direction of the field. An element's sites are numbered in the structure's order.", "The listed frequencies are harmonic, at Γ and transverse, with each degenerate set given once. Stability away from Γ wasn't calculated.", "The static permittivity is for a cell that keeps its shape, so it leaves out any part from a piezoelectric strain.", "The values leave out spin–orbit coupling.", "The remaining notes are on the crystal's structure and ground state.", "The magnetic orders were compared without spin–orbit coupling, which is strong on Rh, and can change which is lowest.", "r²SCAN+U can choose the wrong magnetic order, or give one to a crystal that really has none."], "caution": "Some of these results are doubtful; see the notes after them.", "values": {"static_permittivity": 33.2, "electronic_permittivity": 16.8, "ionic_permittivity": 16.4, "refractive_index": 4.09, "principal_refractive_indices": [4.047, 4.117, 4.117], "birefringence": 0.07, "reflectance_below_the_gap": 0.369, "electronic_polarisability_Å3_per_formula_unit": 20.7, "static_permittivity_tensor": [[37.1, 0, 0], [0, 37.1, 0], [0, 0, 25.3]], "electronic_permittivity_tensor": [[16.9, 0, 0], [0, 16.9, 0], [0, 0, 16.4]], "born_charges_e": [{"site": "Bi", "mean": 6.28, "tensor": [[5.94, -0.38, 0], [-0.38, 5.94, 0], [0, 0, 6.94]]}, {"site": "Ni", "mean": 1.88, "tensor": [[1.88, -0.24, 0], [-0.24, 1.88, 0], [0, 0, 1.89]]}, {"site": "Rh", "mean": 6.45, "tensor": [[6.78, -2.23, 0], [-2.23, 6.78, 0], [0, 0, 5.78]]}, {"site": "O1", "mean": -2.56, "tensor": [[-2.33, -0.82, 0.68], [-0.82, -2.33, 0.68], [1.64, 1.64, -3.01]]}, {"site": "O2", "mean": -1.83, "tensor": [[-1.53, -0.27, -1.2], [-0.27, -1.53, -1.2], [-0.38, -0.38, -2.42]]}, {"site": "O3", "mean": -2.91, "tensor": [[-3.44, -2.11, -0.63], [-2.11, -3.44, -0.63], [-0.33, -0.33, -1.87]]}], "infrared_active_frequencies_cm-1": [71, 136, 161, 222, 223, 234, 265, 277, 295, 317, 448, 466, 479, 485, 500, 512, 520, 570, 585, 610, 638, 683], "permittivity_that_each_adds": [2.62, 2.48, 1.49, 0.73, 0.04, 0.69, 0.07, 0.44, 0.09, 2.44, 0.0, 0.4, 1.83, 0.1, 0.0, 1.81, 0.1, 0.47, 0.01, 0.4, 0.1, 0.09], "other_optical_frequencies_cm-1": [76, 138, 160, 228, 248, 249, 307, 327, 349, 496, 510, 579, 591, 639, 695], "highest_polar_longitudinal_frequency_cm-1": 694}, "structure": {"cell": {"a": 4.659, "c": 9.504}, "sites": [["Bi", "2a", 0, 0, 0], ["Ni", "2a", 0, 0, 0.3312], ["Rh", "2a", 0, 0, 0.6675], ["O", "4c", 0.1818, 0.1818, 0.5024], ["O", "4c", 0.1952, 0.1952, 0.8199], ["O", "4c", 0.207, 0.207, 0.1712]], "relaxed_in": "r²SCAN+U (U = 2.4 eV on Ni)", "starting_structure": "a calculated one from the Alexandria database"}, "ground_state": {"method": "r²SCAN+U", "program": "dft", "energy_above_hull_meV_per_atom": 55, "magnetic_order": "antiferromagnetic"}, "notes_on_the_results": {"notes": ["Perturbation theory here doesn't take r²SCAN with spin, so the electronic permittivity is PBEsol+U's, on the same structure. HSE06 gave no electronic permittivity. The response to a field didn't converge with the k-points of our usual mesh, and no finer one was run. So PBEsol stood in for HSE06, with a U of 6.2 eV on Ni and 3.5 eV on Rh. In our tests PBEsol+U's value was 8 to 34% above HSE06's in seven magnets, and 81% in one with a narrow gap, so it doesn't compare well with another crystal's in HSE06.", "Of the 16.4 that the ions add to the mean permittivity, 2.62 comes from the vibration at 71 cm⁻¹ (kinetic energy 83% Bi), 2.48 from that at 136 cm⁻¹ (37% O, 30% Rh, 17% Ni and 15% Bi) and 2.44 from that at 317 cm⁻¹ (55% O and 40% Rh). The polar vibrations' mean frequency, weighted by what each adds and taken over inverse squares, is 144 cm⁻¹.", "The lowest optical vibration's kinetic energy is 83% Bi, and the highest one's 100% O.", "With so narrow a gap the electronic permittivity can be far off.", "Whether it has a gap depends on its magnetic state, since it is a metal in at least one other that was tried.", "For comparison, the crystal was relaxed again and calculated wholly in PBEsol, with a U of 6.2 eV on Ni and 3.5 eV on Rh. Its volume there is 0.2% larger. Its gap on the k-mesh is then 0.35 eV. That gives a mean electronic permittivity of 16.62 and a static one of 32.8, with the lowest vibration at 53 cm⁻¹. That relaxation, and any run in PBEsol with phonons or Berry phases, count in this record's times, but not in its values.", "A separate calculation in HSE06, on the structure that is given, and free to go on to a finer k-mesh, gave a mean electronic permittivity of 10.64. HSE06 was usually the nearer to measurement in our tests on magnets, so this record's electronic permittivity and indices may be too high by more than its known error says. But with so narrow a gap HSE06's can be far off too.", "The remaining notes are on the crystal's structure and ground state.", "The ground state's band edges weren't searched for again with spin–orbit coupling, so its gap with that may be too wide.", "The crystal has moments on Rh, which has no U, and in our tests on such compounds the gap in r²SCAN+U was typically a third of HSE06's."]}, "run_times": {"this_property": ["r²SCAN+U finite-difference Γ-point phonons with their ground state (36 atoms, 100 k-points, spin-polarised): 13 min on 16 vCPUs (AMD EPYC).", "r²SCAN+U single point with Berry-phase polarisation, 22 runs (36 atoms, 6×6×6 k-mesh, spin-polarised): 69 s to 9.3 min each on 16 vCPUs, summing to 92 min.", "HSE06 single point (36 atoms, 32 k-points, spin-polarised): 11 min on 16 vCPUs (Intel Xeon).", "HSE06 DFPT permittivity and Born charges with their ground state (36 atoms, 32 k-points, spin-polarised): 2.8 h on 32 vCPUs (Intel Xeon).", "PBEsol+U single point, 6 runs (36 atoms, 32 k-points, spin-polarised): 39 to 72 s each on 4 vCPUs (Intel Xeon), summing to 5.4 min.", "PBEsol+U single point, 3 runs (36 atoms, spin-polarised): from 12 s (100 k-points) to 35 s (128 k-points) on 16 vCPUs, summing to 67 s.", "PBEsol+U search for the lowest filling of the orbitals (36 atoms, 9 k-points, spin-polarised, light settings): 1.7 min on 4 vCPUs (Intel Xeon).", "PBEsol+U single point with band energies, 4 runs (36 atoms, 100 k-points, spin-polarised): from 49 s (bands at 27 k-points) to 67 s (bands at 35 k-points) on 16 vCPUs (Intel Xeon), summing to 3.9 min.", "PBEsol+U DFPT permittivity and Born charges with their ground state (36 atoms, 100 k-points, further k-points of its own for the field's response, spin-polarised): 4.1 min on 16 vCPUs (Intel Xeon).", "PBEsol+U relaxation (36 atoms, 75 k-points, spin-polarised, 5 steps): 16 s on 16 vCPUs (AMD EPYC).", "PBEsol+U DFPT Γ-point phonons, permittivity and Born charges with their ground state (36 atoms, 100 k-points, further k-points of its own for the field's response, spin-polarised): 8.4 min on 16 vCPUs (AMD EPYC).", "Together these used 124 vCPU-hours."]}}